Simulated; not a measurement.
{"material": "amorphous SiO₂/largely crystalline HfO₂ with an oxide layer of 75% La and 25% Nb", "family": "dipole layers between amorphous silica and largely crystalline hafnia", "design": {"dopant": "Nb", "codopant": "La", "share": 75}, "added_cations_1e14_per_cm2": {"La": 5.44, "Nb": 1.81}, "method": "Learned potentials made this structure. NEP89 quenched the two films, and PET-MAD relaxed them, and then, with every mass set to 25 u, melted the middle of the stack at 5000 K, held it at 3200 K for 4.5 ps, cooled it to 1400 K in 9 ps and then to 100 K, and relaxed it. r²SCAN at 500 eV (PAW, Γ point, dipole correction) then relaxed it for up to 12 steps, towards 0.12 eV/Å. Atoms tagged 0 stayed where the potentials put them, and those tagged 2 moved as one body. The undoped stacks' and crystalline oxides' values were calculated beforehand in the DFT code, with the same PAW files. A threshold shift is the vacuum step of a blank, which is the same stack with a layer of HfO₂, less this stack's.", "check_against_measurements": "This method missed its check: for six elements, differences between mean shifts were 0.32 V off, where 0.25 was allowed and predicting no change gives 0.44. That supports a large change's direction, and not its size. The other quantities are unchecked. No measured shift was compared for Nb.", "limits": "There is no silicon channel, gate metal or fixed charge, and the layer was put at the interface by hand. The potentials have no explicit long-range electrostatics. PET-MAD's energies favour large dipoles more than r²SCAN's do, so it probably exaggerates differences between layers. The slab's free faces can set its gap. The melt's height is fixed by an assumed volume for each oxide, which the added thickness mostly repeats.", "note": "This is one small glass. Its step scatters from glass to glass by 0.6 to 1.2 V, depending on the layer, so only the mean of many is a prediction. A state's shares are as the DFT code divides it among the atoms, and another division would give other shares.", "zero_of_the_shifts": "The blank only adds HfO₂ to HfO₂, which should shift nothing, yet its vacuum step lies 0.26 ± 0.05 V from that of the stack with no layer, for an unknown cause. So the zero of these shifts is unsure by about that much, and those from the blank were mostly more negative than the measured ones.", "threshold_shift_of_all_cells_V": {"mean": -0.548, "standard_error": 0.065, "cells": 128, "mean_from_the_stack_with_no_layer": -0.283}, "r2SCAN": {"vacuum_step_hafnia_less_silica_eV": -2.655, "slab_gap_eV": 3.28, "highest_filled_state_shares": {"O": 0.94, "Si": 0.03, "Hf": 0.0, "La": 0.03, "Nb": 0.0}, "lowest_empty_state_shares": {"O": 0.33, "Si": 0.0, "Hf": 0.04, "La": 0.03, "Nb": 0.6}, "threshold_shift_V": 1.194, "largest_force_left_eV_per_angstrom": 0.174, "dopants": {"La": {"effective_coordination_number": 5.0, "oxygen_bond_angstrom": 2.418, "share_of_its_oxygens_on_Si": 0.61, "share_of_its_oxygens_on_Hf": 0.3}, "Nb": {"effective_coordination_number": 4.04, "oxygen_bond_angstrom": 1.883, "share_of_its_oxygens_on_Si": 0.12, "share_of_its_oxygens_on_Hf": 0.5}}, "Si_O_Si_bridges": 42, "oxygens_on_one_Si": 14, "O_O_bonds": 0}, "structure_from_the_learned_potentials": {"cell_angstrom": [10.5, 10.5, 30.0], "elements": "O Si O O O O O O O O O O O Si Si Si O O Si Si O O O O Si Si O Si Si O Si O Si O O O O Si O Si Si O O O Si O O O O O Si O O O O O O O Si O Si O Si O O Si Si Si Si O O O Hf O O Hf Hf O O O O O O O O O O O O Hf O O O Hf O Hf O O O O O O Hf O Hf O O Hf Hf Hf O O Hf O O O Hf Hf O O O O Hf O Hf Hf O Hf O Hf O Hf O O Hf Hf O O O Hf O O O Hf La O O O Nb O O La La La O Nb O La O La O O O O O O", "tags": "0110011100010000110011011111000110010011100000101001011000011110001100111112112222211121222111121121222111221121222211221121212211222112221112121111111111111111111111", "positions_angstrom": [[9.02, 7.674, 6.292], [10.014, 7.357, 11.562], [0.374, 8.611, 12.244], [6.569, 7.898, 8.901], [5.704, 0.952, 7.943], [1.359, 0.501, 13.021], [5.916, 5.934, 15.291], [2.762, 1.87, 9.664], [7.184, 9.766, 6.354], [5.627, 4.313, 5.725], [6.888, 3.154, 7.61], [3.107, 6.448, 10.954], [9.786, 10.264, 6.251], [10.114, 6.482, 6.63], [3.222, 9.884, 6.572], [6.782, 3.162, 5.982], [9.48, 6.44, 12.775], [3.892, 3.948, 11.116], [4.653, 4.762, 6.991], [9.652, 3.538, 6.266], [5.653, 5.969, 10.591], [0.586, 6.604, 10.635], [3.261, 10.345, 8.124], [5.84, 2.552, 9.991], [5.455, 4.877, 14.115], [1.911, 6.141, 9.898], [1.778, 10.064, 10.515], [1.778, 2.109, 13.292], [9.175, 4.836, 8.888], [6.327, 1.685, 5.491], [5.993, 0.391, 6.419], [7.4, 9.942, 10.675], [0.731, 10.14, 11.779], [0.166, 2.249, 6.124], [3.303, 5.57, 6.567], [3.469, 2.216, 13.361], [5.41, 5.811, 7.957], [2.508, 6.942, 6.984], [0.919, 8.192, 15.772], [3.784, 2.395, 15.213], [7.842, 8.742, 9.649], [2.224, 7.022, 8.576], [3.272, 8.268, 6.491], [9.987, 6.098, 8.222], [8.67, 9.215, 6.782], [1.891, 0.118, 5.95], [8.787, 7.797, 10.582], [4.352, 3.371, 7.828], [8.974, 1.258, 19.008], [10.084, 5.055, 5.819], [0.534, 0.724, 6.654], [9.565, 4.296, 10.366], [1.067, 7.062, 6.272], [3.622, 2.71, 16.922], [6.664, 4.083, 13.36], [8.748, 9.251, 8.404], [8.274, 3.358, 5.41], [9.363, 3.619, 7.849], [5.638, 2.512, 8.416], [9.825, 0.295, 11.338], [8.318, 0.016, 11.977], [4.61, 5.683, 12.98], [2.494, 3.258, 10.481], [4.597, 10.316, 5.851], [0.81, 0.624, 8.283], [6.348, 6.304, 9.157], [1.916, 7.011, 16.382], [4.334, 5.525, 11.402], [2.168, 0.381, 9.173], [7.698, 5.417, 9.152], [5.129, 1.282, 19.348], [1.902, 4.517, 9.618], [2.032, 5.073, 20.509], [3.62, 6.197, 20.365], [7.183, 8.827, 20.865], [1.941, 0.797, 24.157], [1.85, 10.074, 20.427], [2.248, 1.341, 19.491], [3.69, 7.196, 24.589], [3.69, 10.003, 24.53], [7.189, 10.004, 24.537], [7.192, 1.946, 24.588], [3.691, 4.753, 24.535], [5.666, 6.46, 18.442], [7.158, 6.179, 20.541], [7.201, 0.846, 20.742], [8.93, 4.8, 22.581], [1.835, 3.824, 18.907], [8.939, 7.521, 22.774], [8.94, 0.799, 24.16], [5.439, 10.048, 22.576], [6.999, 1.368, 17.409], [4.515, 3.838, 14.909], [7.316, 7.657, 19.014], [7.478, 7.459, 16.887], [1.941, 6.048, 24.162], [7.226, 3.646, 20.958], [2.009, 5.707, 15.472], [8.929, 10.048, 22.576], [8.845, 2.858, 15.898], [7.188, 4.755, 24.543], [5.439, 4.799, 22.58], [5.442, 0.798, 24.161], [5.551, 3.784, 18.905], [5.539, 10.076, 20.401], [3.701, 9.298, 20.828], [3.69, 1.944, 24.587], [0.191, 3.384, 23.062], [0.37, 2.294, 19.434], [5.354, 5.204, 20.368], [1.938, 4.795, 22.579], [9.476, 10.381, 16.016], [3.692, 8.633, 23.059], [1.941, 2.269, 22.77], [5.441, 7.52, 22.776], [1.938, 10.044, 22.574], [3.69, 2.703, 18.863], [8.904, 5.016, 20.418], [0.188, 10.003, 24.527], [0.191, 7.196, 24.587], [9.47, 5.622, 15.598], [0.193, 8.796, 20.928], [0.191, 8.632, 23.058], [0.325, 1.838, 17.402], [7.19, 3.389, 23.064], [8.946, 10.234, 20.486], [7.192, 7.197, 24.59], [3.691, 3.384, 23.061], [0.087, 3.641, 20.915], [7.06, 2.347, 19.411], [0.192, 1.944, 24.586], [8.939, 6.05, 24.165], [5.443, 2.271, 22.776], [8.956, 6.352, 18.779], [0.104, 7.631, 19.106], [5.442, 6.049, 24.165], [8.941, 2.272, 22.773], [0.189, 4.754, 24.533], [8.984, 8.938, 18.923], [5.38, 7.353, 16.631], [3.704, 3.652, 20.848], [1.94, 7.518, 22.772], [5.965, 9.263, 18.553], [7.19, 8.638, 23.062], [1.582, 10.326, 16.501], [5.757, 9.201, 15.852], [3.715, 10.459, 17.415], [1.304, 9.283, 18.664], [8.956, 1.358, 16.914], [8.695, 3.719, 18.826], [3.404, 7.656, 16.572], [5.612, 2.203, 12.132], [7.843, 5.016, 16.821], [0.763, 3.976, 15.976], [1.576, 2.804, 11.723], [5.406, 0.17, 16.871], [7.784, 1.502, 12.378], [9.204, 7.949, 14.766], [1.274, 6.6, 17.85], [9.198, 3.898, 12.476], [2.157, 1.876, 15.172], [0.498, 3.064, 13.83], [0.177, 0.824, 20.792], [8.354, 9.451, 13.189], [4.974, 1.235, 15.308], [0.298, 6.15, 20.5]]}, "structure_after_r2SCAN": {"cell_angstrom": [10.5, 10.5, 30.0], "elements": "O Si O O O O O O O O O O O Si Si Si O O Si Si O O O O Si Si O Si Si O Si O Si O O O O Si O Si Si O O O Si O O O O O Si O O O O O O O Si O Si O Si O O Si Si Si Si O O O Hf O O Hf Hf O O O O O O O O O O O O Hf O O O Hf O Hf O O O O O O Hf O Hf O O Hf Hf Hf O O Hf O O O Hf Hf O O O O Hf O Hf Hf O Hf O Hf O Hf O O Hf Hf O O O Hf O O O Hf La O O O Nb O O La La La O Nb O La O La O O O O O O", "tags": "0110011100010000110011011111000110010011100000101001011000011110001100111112112222211121222111121121222111221121222211221121212211222112221112121111111111111111111111", "positions_angstrom": [[9.02, 7.674, 6.292], [9.979, 7.314, 11.476], [0.342, 8.541, 12.194], [6.569, 7.898, 8.901], [5.704, 0.952, 7.943], [1.297, 0.393, 12.994], [5.766, 5.816, 15.196], [2.8, 1.848, 9.641], [7.184, 9.766, 6.354], [5.627, 4.313, 5.725], [6.888, 3.154, 7.61], [3.066, 6.432, 10.918], [9.786, 10.264, 6.251], [10.114, 6.482, 6.63], [3.222, 9.884, 6.572], [6.782, 3.162, 5.982], [9.4, 6.392, 12.659], [3.852, 3.926, 11.075], [4.653, 4.762, 6.991], [9.652, 3.538, 6.266], [5.632, 5.957, 10.572], [0.556, 6.562, 10.578], [3.261, 10.345, 8.124], [5.868, 2.58, 9.98], [5.4, 4.83, 13.965], [1.887, 6.108, 9.856], [1.787, 10.036, 10.5], [1.702, 2.025, 13.137], [9.175, 4.836, 8.888], [6.327, 1.685, 5.491], [5.993, 0.391, 6.419], [7.35, 9.955, 10.623], [0.69, 10.058, 11.715], [0.166, 2.249, 6.124], [3.303, 5.57, 6.567], [3.385, 2.074, 13.088], [5.41, 5.811, 7.957], [2.508, 6.942, 6.984], [0.881, 7.879, 15.421], [3.841, 2.173, 14.818], [7.816, 8.75, 9.619], [2.224, 7.022, 8.576], [3.272, 8.268, 6.491], [9.987, 6.098, 8.222], [8.67, 9.215, 6.782], [1.891, 0.118, 5.95], [8.758, 7.801, 10.539], [4.352, 3.371, 7.828], [9.047, 0.924, 18.603], [10.084, 5.055, 5.819], [0.534, 0.724, 6.654], [9.574, 4.289, 10.352], [1.067, 7.062, 6.272], [4.136, 2.132, 16.552], [6.707, 4.132, 13.307], [8.748, 9.251, 8.404], [8.274, 3.358, 5.41], [9.363, 3.619, 7.849], [5.638, 2.512, 8.416], [9.801, 0.225, 11.258], [8.295, -0.009, 11.903], [4.552, 5.684, 12.903], [2.467, 3.234, 10.428], [4.597, 10.316, 5.851], [0.81, 0.624, 8.283], [6.348, 6.304, 9.157], [1.942, 6.72, 15.93], [4.291, 5.503, 11.329], [2.168, 0.381, 9.173], [7.698, 5.417, 9.152], [5.178, 0.903, 18.98], [1.887, 4.49, 9.556], [2.108, 4.7, 20.042], [3.673, 5.834, 19.944], [7.276, 8.465, 20.439], [2.023, 0.435, 23.699], [1.935, 9.678, 19.95], [2.351, 0.951, 19.044], [3.772, 6.834, 24.13], [3.772, 9.641, 24.071], [7.27, 9.643, 24.079], [7.273, 1.584, 24.129], [3.772, 4.392, 24.076], [5.735, 6.109, 18.148], [7.273, 5.8, 20.168], [7.27, 0.453, 20.293], [9.012, 4.438, 22.123], [1.955, 3.436, 18.412], [9.021, 7.159, 22.315], [9.021, 0.437, 23.701], [5.52, 9.686, 22.117], [7.026, 1.039, 17.017], [4.546, 3.629, 14.616], [7.417, 7.278, 18.655], [7.493, 7.184, 16.558], [2.022, 5.686, 23.703], [7.333, 3.267, 20.526], [2.036, 5.43, 15.004], [9.011, 9.687, 22.117], [8.779, 2.545, 15.494], [7.27, 4.394, 24.084], [5.521, 4.438, 22.122], [5.523, 0.436, 23.702], [5.636, 3.429, 18.504], [5.601, 9.679, 19.942], [3.772, 8.912, 20.398], [3.772, 1.582, 24.129], [0.273, 3.022, 22.603], [0.486, 1.895, 18.997], [5.444, 4.881, 19.917], [2.02, 4.434, 22.12], [9.559, 10.091, 15.624], [3.774, 8.272, 22.6], [2.023, 1.907, 22.311], [5.522, 7.159, 22.317], [2.019, 9.682, 22.116], [3.808, 2.329, 18.482], [8.988, 4.634, 19.946], [0.27, 9.641, 24.068], [0.273, 6.834, 24.129], [9.364, 5.286, 15.256], [0.285, 8.412, 20.471], [0.273, 8.271, 22.599], [0.355, 1.534, 16.984], [7.272, 3.027, 22.606], [9.024, 9.885, 20.037], [7.274, 6.835, 24.131], [3.773, 3.023, 22.603], [0.181, 3.266, 20.446], [7.129, 1.977, 18.997], [0.274, 1.582, 24.128], [9.021, 5.688, 23.706], [5.524, 1.909, 22.317], [9.031, 5.993, 18.357], [0.176, 7.271, 18.646], [5.523, 5.687, 23.707], [9.022, 1.911, 22.315], [0.271, 4.392, 24.074], [9.061, 8.593, 18.49], [5.356, 7.335, 16.478], [3.77, 3.288, 20.41], [2.022, 7.156, 22.313], [5.922, 8.769, 18.167], [7.272, 8.276, 22.603], [1.606, 10.022, 15.972], [5.887, 9.044, 15.457], [3.776, 10.056, 16.894], [1.384, 8.91, 18.197], [8.996, 1.07, 16.5], [8.703, 3.377, 18.348], [3.386, 7.425, 16.18], [5.621, 2.117, 12.063], [7.663, 4.68, 16.372], [0.691, 3.868, 15.817], [1.476, 2.742, 11.604], [5.375, 0.096, 16.279], [7.797, 1.481, 12.328], [9.02, 7.794, 14.58], [1.317, 6.189, 17.387], [9.146, 3.88, 12.457], [2.216, 1.819, 15.016], [0.437, 2.914, 13.731], [0.277, 0.431, 20.342], [8.28, 9.407, 13.086], [5.008, 0.956, 14.604], [0.394, 5.779, 20.034]]}, "run_times": ["melt and quench of 2 cells with the learned potential PET-MAD, 64 runs (166 atoms): 2,450 to 6,468 s each on 4 vCPUs (AMD EPYC, Intel Xeon).", "r²SCAN relaxation, 128 runs (166 atoms): 124 to 1,191 s each on 16 vCPUs (AMD EPYC, Intel Xeon).", "HSE06 single point, 4 runs (166 atoms): 526 to 824 s each on 16 vCPUs (AMD EPYC, Intel Xeon)."]}